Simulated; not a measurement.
{"formula": "BiPuO4", "space_group": "I4_1/amd", "property": "optical response and colour of a metal", "method": {"name": "r²SCAN+U (U = 1 eV on Pu)", "program": "dft", "known_error": "In our tests on 21 metals, its reflectance near 633 nm missed the measured one by 4 percentage points in the median, but by 19 to 28 in copper, TiN and AuAl₂, and in an earlier test by 38 in VN."}, "notes": ["The spectrum is that of independent particles, without local fields or spin–orbit coupling. The free electrons' damping isn't calculated, but taken as 0.1 eV. The transitions between bands are smeared by 0.1 eV, and their lifetimes, which would smooth peaks and dips, are left out.", "A reflectance is a flat surface's at normal incidence, and the colour is that of its mirror reflection in daylight. They and ε are means over polarisations. The film is free-standing and has that mean ε, and the sunlight is AM1.5G. The sphere is far smaller than the wavelength, and a value for a range is a mean over photon energy. The dip is the lowest clear local minimum from 390 to 750 nm, and its place is only rough.", "These are the figures of the magnetic order that is given, and can change much with that order. The plasma energy and colour can be far off if the moments are false. Correlation, which makes the electrons of a narrow f band heavier, is left out, so the real plasma energies are probably lower. r²SCAN+U misplaces the f levels of Pu, so the transitions from or to them are unreliable.", "The lowest plasmon is taken as the first energy at which ε₁ rises through zero with an ε₂ under 2, or under 5 if that zero is sharp. The strongest peak of energy loss can lie far higher. Over 8 eV ε₁ often grazes zero, so the plasmon can be many eV wide, and another zero could have counted. Its energy hasn't been tested against measurement.", "The remaining notes are on the crystal's structure and ground state.", "r²SCAN+U can choose the wrong magnetic order, or give one to a crystal that really has none."], "caution": "The crystal's structure or ground state is in some doubt; see the notes after the results.", "values": {"unscreened_plasma_energy_of_free_electrons_eV": 2.23, "least_unscreened_plasma_energy_over_polarisations_eV": 1.42, "polarisation_of_plasmon_and_onset": "across c", "lowest_plasmon_eV": 14.69, "interband_onset_eV": null, "reflectance_percent": {"450 nm": 19, "550 nm": 18, "633 nm": 14, "650 nm": 14}, "permittivity_at_633_nm": {"ε1": 3.7, "ε2": 2.2}, "dip_in_reflectance": {"wavelength_nm": 660, "reflectance_percent": 14}, "interband_ε2": {"0.5 eV": 17, "0.75 eV": 7.5, "1 eV": 5.0, "1.25 eV": 4.3, "1.5 eV": 4.7, "2 eV": 2.1, "3 eV": 2.9, "5 eV": 5.0}, "colour_CIELAB": {"L*": 49, "a*": -5, "b*": -4, "C*": 6}, "sunlight_absorbed_by_an_opaque_piece_percent": 75, "daylight_through_a_10_nm_film_percent": 74, "width_of_hyperbolic_range_eV": 0.0, "absorption_of_a_small_sphere_in_water_um2_per_um3": {"400 to 700 nm": 10, "700 to 1350 nm": 12}, "mean_interband_ε2_from_800_to_2500_nm": 6.9}, "structure": {"origin_choice": 2, "cell": {"a": 5.421, "c": 10.858}, "sites": [["Bi", "4a", 0, 0.75, 0.125], ["Pu", "4b", 0, 0.25, 0.375], ["O", "16f", 0.263, 0, 0]], "relaxed_in": "r²SCAN+U (U = 1 eV on Pu)", "starting_structure": "a calculated one, made by putting other elements into a structure from the Materials Project or the Crystallography Open Database and relaxing it with the learned potential PET-OMat"}, "ground_state": {"method": "r²SCAN+U", "program": "dft", "energy_above_hull_meV_per_atom": 69, "magnetic_order": "ferromagnetic"}, "notes_on_the_results": {"notes": ["The free electrons' plasma energy is 2.23 eV (2.5 across c and 1.4 along c). The plasmon is given for light polarised across c, where the crystal conducts best. That polarisation's ε₁ first rises through zero at 1.08 eV, but with an ε₂ of 4.7 that is too damped to count as a plasmon. With such a loss a zero counts only if its width is under a fifth of its energy, and this one's width is 0.93 eV. The lowest zero that is sharp, or has little loss, is the plasmon at 14.69 eV.", "Up to 8 eV, the mean ε₂ of the transitions between bands has local peaks of 3.3 at 2.8 eV, 5.6 at 5.2 eV and 8.6 at 6.5 eV. For light polarised across c, the ε₂ of the transitions between bands is already over 1 at 0.3 eV, the lowest energy that is looked at, so no onset is given. A clear window, in which it stays under 1 just above the plasmon, is looked for only where the plasmon lies under 5 eV.", "At 633 nm, depending on the polarisation, it reflects 15% across c and 13% along c, a contrast of 2 points.", "Between 0.5 and 5 eV, a small sphere of it in water absorbs with its most prominent peak at 0.92 eV, where its cross-section for each volume is 15 μm² per μm³ and ε is −2.5 + 5.1i for the polarisation that absorbs most. By 5 eV that cross-section has risen further, to 20. The sphere's plasmon needs ε₁ near −3.5 and a small ε₂.", "From 0.79 eV to 1.07 eV, ε₁ is negative for one polarisation and positive for another, and that is the widest of several such stretches. But to count as hyperbolic it has to be larger in size than ε₂ in both, and no such range is 0.05 eV wide. Within that stretch it comes nearest at 0.94 eV, where ε is −2.0 + 5.0i across c and 2.7 + 6.8i along c.", "The remaining notes are on the crystal's structure and ground state.", "The ground state's moments on plutonium are the spins alone, without the orbital moments that spin–orbit coupling brings. The real moments on plutonium, and their order, may be quite different, or they may vanish.", "The crystal comes out as a metal with its U, which suits insulators: a U favours moments, and an order of charges or orbitals that would open a gap can be missed."]}, "run_times": {"this_property": ["r²SCAN+U single point with independent-particle optics (12 atoms, 1,024 k-points, 75 empty bands, k·p interpolation between the k-points, spin-polarised): 23 min on 16 vCPUs (Intel Xeon)."]}}